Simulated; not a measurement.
{"formula": "CuReF6", "space_group": "P-1", "property": "magnetic ground state among collinear orders", "method": {"name": "r²SCAN", "program": "dft", "known_error": "On insulators without a U in our tests, it told rightly whether a magnet has a net moment or is an antiferromagnet in 124 of 135, missed measured ordered moments by 0.4 μB on average, and gave an order to 9 of 22 that really have none. Its competing phases and elements may have used any of our builds. Put on one zero, their energies agreed within 0.13 meV per atom in nine of ten, but about one magnetic run in fifty ended in another state."}, "notes": ["The moments are spins alone, and a site's is that within a sphere whose radius is about 0.4 of its atom's shortest bond. That holds only a third to three quarters of a 4d or 5d ion's spin.", "A label such as F3 counts that element's sites, in the structure's order.", "The values with spin–orbit coupling rest on a further run, with no atom moved and the spins started along c. All the others leave it out.", "The magnetic orders were compared without spin–orbit coupling, which is strong on Re, and can change which is lowest."], "caution": "Some of these results are doubtful; see the notes after them.", "values": {"magnetic_order": "antiferromagnetic", "kind_of_order_is_decided_in_this_method": true, "net_moment_μB_per_formula_unit": 0.0, "site_moments_μB": {"Cu": [0.63, -0.63], "Re": [1.32, -1.32], "F3": [0.08, -0.08]}, "with_spin_orbit": {"sizes_of_spin_moments_μB": {"Cu": 0.62, "Re": 1.29}}, "without_it_on_the_same_k_points": {"sizes_of_spin_moments_μB": {"Cu": 0.63, "Re": 1.33}}, "list_of_orders": [{"order": "Cu opposed to Re (spins opposed in all of the Cu–Re pairs at 3.72 Å, none of the Cu–Cu pairs at 5.03 Å and none of the Re–Re pairs at 5.03 Å)", "energy_meV_per_magnetic_atom": 0}, {"order": "the ground state's order (spins opposed in 2/3 of the Cu–Re pairs at 3.72 Å, 2/3 of the Cu–Cu pairs at 5.03 Å and 2/3 of the Re–Re pairs at 5.03 Å)", "energy_meV_per_magnetic_atom": 7.1}, {"order": "spins opposed in 1/3 of the Cu–Re pairs at 3.72 Å, 2/3 of the Cu–Cu pairs at 5.03 Å and 2/3 of the Re–Re pairs at 5.03 Å", "energy_meV_per_magnetic_atom": 34}]}, "structure": {"cell": {"a": 4.949, "b": 5.03, "c": 5.38, "alpha": 63.91, "beta": 89.75, "gamma": 61.32}, "sites": [["Cu", "1a", 0, 0, 0], ["Re", "1f", 0.5, 0, 0.5], ["F", "2i", 0.1162, 0.1386, 0.2507], ["F", "2i", 0.248, 0.1469, 0.745], ["F", "2i", 0.4174, 0.4652, 0.2662]], "relaxed_in": "r²SCAN", "starting_structure": "a calculated one from the Alexandria database"}, "ground_state": {"method": "r²SCAN", "program": "dft", "energy_above_hull_meV_per_atom": 0}, "notes_on_the_results": {"notes": ["By their coarse meshes of k-points, the list's energies can be several meV off.", "The crystal's relaxation began in space group R-3 with 8 atoms in the primitive cell, and didn't keep that symmetry.", "Spins are opposed in all of the Cu–Re pairs at 3.65 Å and in all at 3.66 Å. The spins form alternating (012) layers, 2.7 Å apart.", "This is the lowest state found from 13 collinear starts. The list's distances and energies, per Cu or Re atom, are from rougher runs with fewer k-points, on the structure to which parallel spins first relaxed. With the two compared states relaxed and with the full k-points, this state lies 1.4 meV per Cu or Re atom below the state that parallel spins led to. The order that is lowest in the list ends 1.4 meV per Cu or Re atom above this one. Some spins of a parallel start turned over by themselves, so there is no relaxed parallel state to compare with. The list leaves out further states, from +44 up.", "The state that parallel spins led to gains 44 meV per Cu or Re atom on leaving the crystal's symmetry, under which the electrons share a degenerate level's orbitals equally. That comes from filling some of those orbitals rather than others, together with the distortion, and mostly from the filling if the atoms hardly move. The comparison of the orders allows for it.", "Without a U, the gap in r²SCAN of a compound with moments on an open d shell can be several times too narrow."]}}